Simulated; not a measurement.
{"formula": "Fe4OF7", "space_group": "Cmc2_1", "property": "refractive index and optical absorption", "method": {"name": "r²SCAN+U by independent particles, moved to HSE06's gap, without excitons, local fields, phonons or spin–orbit coupling", "program": "dft", "known_error": "We have no test on magnets, and in our tests on 54 other crystals with direct gaps over 1.2 eV, it missed the refractive index measured below the gap by 3% on average."}, "notes": ["In a magnet one shift for all transitions is crude, and those within an ion's own shell, which colour many such crystals, are missing.", "The onsets share the error of HSE06's gap. In our tests on 44 magnetic insulators of 3d metals, HSE06 missed the measured gap, mostly an edge of absorption, by 0.7 eV on average, and was usually too wide.", "Coordinates of k are in the reciprocal axes of the conventional cell.", "The remaining notes are on the crystal's structure and ground state.", "In our tests on five chlorides and bromides, the gap in r²SCAN with a U was up to 1.5 eV too narrow. We have tested no fluoride, whose gap may be several eV too narrow.", "r²SCAN+U can choose the wrong magnetic order, or give one to a crystal that really has none."], "structure": {"cell": {"a": 6.366, "b": 13.744, "c": 6.589}, "sites": [["Fe", "4a", 0, 0.1251, 0], ["Fe", "4a", 0, 0.3736, 0.4618], ["Fe", "8b", 0.2383, 0.1246, 0.4605], ["O", "4a", 0, 0.1279, 0.2767], ["F", "4a", 0, 0.1259, 0.6917], ["F", "4a", 0, 0.3774, 0.1559], ["F", "4a", 0, 0.3779, 0.7622], ["F", "8b", 0.2357, 0.2209, 0.9696], ["F", "8b", 0.2386, 0.0305, 0.9707]], "relaxed_in": "r²SCAN+U (U = 2.5 eV on Fe)", "starting_structure": "a calculated one from the Alexandria database"}, "values": {"refractive_index_at_long_wavelengths": 1.69, "electronic_permittivity": 2.86, "refractive_index_at_589_nm": 1.77, "refractive_index_at_589_nm_by_polarisation": {"along a": 1.77, "along b": 1.65, "along c": 1.9}, "birefringence_at_long_wavelengths": 0.182, "birefringence_at_589_nm": 0.248, "abbe_number": null, "onset_of_direct_absorption_at_1_per_μm_eV": 2.22, "onset_above_band_gap_eV": 0.38, "onset_of_direct_absorption_at_10_per_μm_eV": 3.34, "direct_absorption_at_589_nm_per_μm": 0, "efficiency_of_an_ideal_solar_cell_0.5_μm_thick_by_direct_absorption_percent": 5.6}, "ground_state": {"method": "r²SCAN+U", "program": "dft", "energy_above_hull_meV_per_atom": 29, "magnetic_order": "ferrimagnetic"}, "notes_on_the_results": {"notes": ["Every transition is moved up by 0.60 eV, which makes the least direct gap 2.22 eV, as in HSE06. The band gap in HSE06 is 1.84 eV, and without a phonon or the flip of a spin nothing is absorbed between the two.", "The transition across r²SCAN+U's least direct gap, at a point near k = (0.33, 0, 0), is forbidden or nearly so: its Kane energy 2|p|²/m is under 0.01 eV. The first transition at that point whose mean Kane energy is 1 eV or more lies 2.56 eV higher.", "Some polarisation reaches 1 per μm at 2.22 eV, and at 2.43 eV all of them do, a spread of 0.21 eV. By axis, it is first reached at 2.22 eV along a, 2.43 eV along b and 2.40 eV along c. In between, the strongest absorption falls back to 0.10 per μm, at 2.33 eV.", "Up to 9 eV, the mean ε₂, smoothed by 0.1 eV, has 5 peaks, of which the lowest in energy and the most prominent are 1.3 at 3.5 eV, 2.1 at 4.0 eV, 1.0 at 4.9 eV and 2.2 at 8.6 eV.", "The mean index rises by 0.0042 from 656 to 486 nm, for an Abbe number of 184.0, which doesn't count, since the crystal absorbs at or near those wavelengths.", "Sunlight (AM1.5G) offers 18.7 mA/cm² above the band gap of 1.84 eV, of which a film 500 nm thick on a mirror, with no reflection at its front, absorbs 4.0 by direct transitions. With only the radiative loss of a perfect absorber with that gap, a film's efficiency would be 5.6%."]}, "run_times": {"this_property": ["HSE06 single point with band energies (24 atoms, 36 k-points, bands at 4 k-points, spin-polarised): 1.8 min on 16 vCPUs (AMD EPYC).", "r²SCAN+U single point with independent-particle optics (24 atoms, 144 k-points, 36-point k-mesh for the optics, 226 bands, k·p interpolation between the k-points, spin-polarised): 1.8 min on 16 vCPUs (AMD EPYC).", "r²SCAN+U single point with independent-particle optics (24 atoms, 144 k-points, 1 k-point for the optics, 73 empty bands, spin-polarised): 3.0 min on 16 vCPUs (AMD EPYC).", "Together these used 1.8 vCPU-hours."]}}